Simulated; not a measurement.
{"property": "migration barrier of a dopant or an impurity", "host": "Ir", "host_structure": "fcc", "guest": "Ru", "defect": "Ru on a site of Ir, paired with a vacancy of Ir", "definition": "The highest point of the lowest path that was found on which the guest can travel without end in at least one direction, counted from the defect's lowest form (a form is a relaxed local minimum). As for diffusion in equilibrium, the path needn't pass through that form, though a guest that starts there has to get out of it first. Only paths on which the vacancy stays within 3.9 Å of the guest's site count, so the path has any way that the vacancy needs round the guest as well as their exchange. It leaves out the energy to form the vacancy.", "method": "Plane-wave PAW DFT in our DFT code, on the host's r²SCAN lattice, with the supercell fixed and all atoms free. Forms were relaxed from many starts and joined by climbing-image elastic bands, in r²SCAN at 420 eV, in 108 sites with 2×2×2 k-points. In all it took 7 relaxations and 7 bands in r²SCAN. r²SCAN's barrier is from single points on the deciding structures, at 520 eV with 4×4×4 k-points. It has no spin polarisation. There is no zero-point, thermal, spin–orbit or added dispersion term.", "known_errors": "r²SCAN missed 10 measured activation energies of solutes in Cu and Al by 0.23 eV on average (at worst 0.56 too low). No other host was checked. The search can miss a lower form or path. A second one, with other random starts and twice the effort, moved 3 of 97 barriers by over 0.1 eV. VASP, on the same structures, came within 0.02 eV of 18 r²SCAN barriers of closed-shell defects in hosts with a gap, on average, and 0.11 at worst.", "migration_barrier_eV": {"r2SCAN": 2.81}, "r2SCAN_barrier_is_for_travel": "in all three dimensions", "highest_hop_in_which_the_guest_moves": {"top_over_the_lowest_form_eV": {"r2SCAN": 2.81}, "top_over_its_own_lower_end_in_r2SCAN_as_relaxed_eV": 2.82}, "diffusion_by_thermal_vacancies": {"about": "The activation energy is the formation energy, less the binding (positive if they attract), plus the migration barrier, all in r²SCAN.", "r2SCAN_vacancy_formation_eV": 1.58, "r2SCAN_binding_of_the_lowest_pair_eV": -0.05, "r2SCAN_activation_energy_eV": 4.44}, "directions": {"about": "These are r²SCAN's as relaxed, and those by extent count from form A. Directions and planes are in the conventional cell, and stand for their equivalents, which together may span more dimensions than one path does. All but the lowest had a lighter search, and so are upper bounds.", "r2SCAN_barriers_by_extent_of_travel_eV": {"in all three dimensions": 2.91}}, "path": {"about": "Structures and energies here are r²SCAN's as relaxed, before the final single points, and energies count from form A. A letter stands for all of a form's copies by symmetry, and a hop may be taken either way. Up to five of the lowest forms are listed, with those on the path. Other atoms than those named may lie well off their sites.", "forms": {"A": {"r2SCAN_energy_eV": 0.0, "is": "Ru on a site of Ir, with a site of Ir empty 3.8 Å from its own. Nearest to the guest are 12 Ir at 2.69 to 2.73 Å."}, "B": {"r2SCAN_energy_eV": 0.09, "is": "Ru on a site of Ir, with a site of Ir empty 2.7 Å from its own. Nearest to the guest are 11 Ir at 2.68 to 2.72 Å."}}, "hops": [{"hop": 1, "between": ["B", "A"], "largest_moves": "Ir by 2.6 Å", "r2SCAN_energies_along_it_eV": [0.09, 0.63, 2.32, 2.86, 2.51, 1.45, 0.56, 0.0]}, {"hop": 2, "between": ["B", "B"], "largest_moves": "Ru by 2.7 Å", "r2SCAN_energies_along_it_eV": [0.09, 0.44, 1.3, 2.37, 2.91, 2.12, 0.82, 0.09], "is_the_highest": true}], "a_sequence_of_hops_that_repeats": [1, 2, 1], "at_the_highest_saddle": "Nearest to the guest are 4 Ir at 2.47 Å and 4 Ir at 2.93 Å."}, "r2SCAN_as_relaxed_by_sites_in_the_supercell_eV": {"108": 2.91}, "structures": {"about": "The cells are the host's r²SCAN ones. The atoms are those within 4.5 Å of the guest, in Å from it, as r²SCAN relaxed them. The saddle needn't lie beside the lowest form.", "space_group": "Fm-3m (225)", "conventional_cell_ang": [[3.844, 0.0, 0.0], [0.0, 3.844, 0.0], [0.0, 0.0, 3.844]], "supercell_ang": [[0.0, 0.0, 11.533], [11.533, 0.0, 0.0], [0.0, 11.533, 0.0]], "lowest_form": ["Ru 0.00 0.00 0.00", "Ir -1.91 1.89 0.00", "Ir -1.91 0.00 1.89", "Ir -1.91 0.00 -1.89", "Ir -1.91 -1.89 0.00", "Ir 0.02 1.91 1.91", "Ir 0.02 1.91 -1.91", "Ir 0.02 -1.91 1.91", "Ir 0.02 -1.91 -1.91", "Ir 1.94 1.92 0.00", "Ir 1.94 0.00 -1.92", "Ir 1.94 0.00 1.92", "Ir 1.94 -1.92 0.00", "Ir 0.02 3.83 0.00", "Ir 0.02 0.00 -3.83", "Ir 0.02 0.00 3.83", "Ir 0.02 -3.83 0.00", "Ir 3.89 0.00 0.00"], "highest_saddle": ["Ru 0.00 0.00 0.00", "Ir -0.99 0.99 2.03", "Ir -0.99 0.99 -2.03", "Ir 0.99 -0.99 2.03", "Ir 0.99 -0.99 -2.03", "Ir -2.79 0.91 0.00", "Ir -0.91 2.79 0.00", "Ir 0.91 -2.79 0.00", "Ir 2.79 -0.91 0.00", "Ir -2.87 -0.98 1.91", "Ir 0.98 2.87 1.91", "Ir -2.87 -0.98 -1.91", "Ir 0.98 2.87 -1.91", "Ir -0.97 -2.87 1.91", "Ir 2.87 0.97 1.91", "Ir -0.97 -2.87 -1.91", "Ir 2.87 0.97 -1.91", "Ir -2.86 -2.87 0.00", "Ir 2.87 2.86 0.00", "Ir 0.97 0.97 3.85", "Ir -0.97 -0.97 3.85", "Ir -0.97 -0.97 -3.85", "Ir 0.97 0.97 -3.85"]}, "warnings_in_any_run_including_those_set_aside": {"cutoff_below_recommended": "The cutoff of 420 eV is below the recommended 500 eV.", "neb_electronic_states": "The barrier may be based on energies from two different electronic states."}, "run_times": ["a stretch of the search, which is many r²SCAN relaxations and elastic bands, in our DFT code, 2 runs (107 atoms): 874 to 6,274 s each on 16 vCPUs (AMD EPYC).", "r²SCAN single point, at the higher cutoff and on the finer mesh, in our DFT code, 4 runs (107 atoms): 394 to 441 s each on 16 vCPUs (AMD EPYC).", "r²SCAN relaxation and single point of a cell without the pair, in our DFT code, 3 runs (107 to 108 atoms): 458 to 623 s each on 16 vCPUs (AMD EPYC)."]}